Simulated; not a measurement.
{"formula": "LaCuTa2O7Cl", "space_group": "P4/mmm", "property": "refractive index and optical absorption", "method": {"name": "r²SCAN by independent particles, moved to HSE06's gap, without excitons, local fields, phonons or spin–orbit coupling", "program": "dft", "known_error": "We have no test on magnets, and in our tests on 54 other crystals with direct gaps over 1.2 eV, it missed the refractive index measured below the gap by 3% on average."}, "notes": ["The onsets share the error of HSE06's gap. In our tests on nine magnetic oxides of copper, HSE06's gap was always wider than the measured one, by 1.4 eV on average.", "The remaining notes are on the crystal's structure and ground state.", "r²SCAN can choose the wrong magnetic order, or give one to a crystal that really has none."], "caution": "Some of these results are doubtful; see the notes after them.", "values": {"refractive_index_at_long_wavelengths": 2.07, "electronic_permittivity": 4.3, "refractive_index_at_589_nm": 2.17, "refractive_index_at_589_nm_by_polarisation": {"across c": 2.19, "along c": 2.13}, "birefringence_at_long_wavelengths": 0.008, "birefringence_at_589_nm": 0.061, "abbe_number": 11, "onset_of_direct_absorption_at_1_per_μm_eV": 2.87, "onset_above_band_gap_eV": 0.06, "onset_of_direct_absorption_at_10_per_μm_eV": 3.14, "direct_absorption_at_589_nm_per_μm": 0, "efficiency_of_an_ideal_solar_cell_0.5_μm_thick_by_direct_absorption_percent": 5.8}, "structure": {"cell": {"a": 3.868, "c": 11.745}, "sites": [["La", "1a", 0, 0, 0], ["Cu", "1d", 0.5, 0.5, 0.5], ["Ta", "2h", 0.5, 0.5, 0.1929], ["O", "1c", 0.5, 0.5, 0], ["O", "2h", 0.5, 0.5, 0.3446], ["O", "4i", 0, 0.5, 0.1558], ["Cl", "1b", 0, 0, 0.5]], "relaxed_in": "r²SCAN", "starting_structure": "a calculated one from the Materials Project"}, "ground_state": {"method": "r²SCAN", "program": "dft", "energy_above_hull_meV_per_atom": 56, "magnetic_order": "antiferromagnetic"}, "notes_on_the_results": {"notes": ["Every transition is moved up by 1.89 eV, which makes the least direct gap 2.81 eV, as in HSE06. That is also its band gap.", "The transition across r²SCAN's least direct gap is forbidden or nearly so: its Kane energy 2|p|²/m is under 0.01 eV. The first transition at that point whose mean Kane energy is 1 eV or more lies 1.97 eV higher.", "Some polarisation reaches 1 per μm at 2.85 eV, and at 3.11 eV all of them do, a spread of 0.26 eV. By axis, it is first reached at 2.85 eV across c and 3.11 eV along c.", "Up to 10 eV, the mean ε₂, smoothed, has 5 peaks, of which the lowest in energy and the most prominent are 1.5 at 3.2 eV, 3.9 at 3.6 eV, 1.4 at 4.8 eV and 5.9 at 7.8 eV.", "Sunlight (AM1.5G) offers 3.1 mA/cm² above the band gap of 2.80 eV, of which a film 500 nm thick on a mirror, with no reflection at its front, absorbs 2.5. With only the radiative loss of a perfect absorber with that gap, a film's efficiency would be 5.8%. That is as uncertain as the absorption near the edge.", "The shift exceeds the gap that it corrects, so the strength of the absorption near the edge is uncertain. Where that absorption is strong, the index is uncertain too, even at long wavelengths. In a magnet one shift for all transitions is crude, and those within an ion's own shell, which colour many such crystals, are missing. r²SCAN misplaces the f levels of La, so the transitions from or to them are unreliable.", "The order of its spins splits polarisations that the given structure makes alike, so the spread of the onsets is unsure, and the birefringence may owe something to that order.", "The remaining notes are on the crystal's structure and ground state.", "Without a U, the gap in r²SCAN of a compound with moments on an open d shell can be several times too narrow."]}, "run_times": {"this_property": ["HSE06 single point with band energies (24 atoms, 18 k-points, bands at 6 k-points, spin-polarised): 7.3 min on 16 vCPUs (AMD EPYC).", "r²SCAN single point with independent-particle optics, 2 runs (24 atoms, 400 k-points, spin-polarised): 81 s (1 k-point for the optics, 76 empty bands) and 42 min (119 empty bands) on 16 vCPUs (Intel Xeon).", "Together these used 13 vCPU-hours."]}}